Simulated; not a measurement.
{"formula": "CrNi15Zn4", "space_group": "P4/mmm", "property": "magnetic ground state among collinear orders", "method": {"name": "r²SCAN", "program": "dft", "known_error": "On metals of V to Ni other than oxides and halides in our tests, it told rightly whether a magnet has a net moment or is an antiferromagnet in 82 of 96, made strong magnets' net moments 14% too large on average, and gave moments to 13 of 22 that have no magnetic order. Its competing phases and elements may have used any of our builds. Put on one zero, their energies agreed within 0.13 meV per atom in nine of ten, but about one magnetic run in fifty ended in another state."}, "notes": ["The moments are spins alone, and a site's is that within a sphere whose radius is about 0.4 of its atom's shortest bond.", "A label such as Ni1 counts that element's sites, in the structure's order.", "Moments that are too large can reverse the polarisation's sign, as they do in iron.", "r²SCAN puts the magnetic metals Cr, Fe and Co too low in energy beside many of their compounds, so one that has been made can seem unstable, most of all where that element is among its competing phases.", "In our tests r²SCAN made most magnetic metals' net moments too large, a few by over half. A weak moment can be several times too large, and even a large one may not be real."], "caution": "Some of these results are doubtful; see the notes after them.", "values": {"magnetic_order": "ferrimagnetic", "kind_of_order_is_decided_in_this_method": true, "net_moment_μB_per_formula_unit": 3.97, "magnetisation_T": 0.21, "site_moments_μB": {"Cr": -2.34, "Ni1": 0.21, "Ni2": 0.52, "Ni3": 0.54, "Ni4": 0.52, "Ni5": 0.39, "Ni6": 0.56}, "spin_polarisation_at_fermi_level_percent": -66, "list_of_orders": [{"order": "parallel spins on Cr with Ni2, Ni3, Ni4, Ni5 and Ni6 opposed", "energy_meV_per_magnetic_atom": -5.9}, {"order": "parallel spins", "energy_meV_per_magnetic_atom": 0}, {"order": "spins opposed in all of the Cr–Cr pairs at 3.53 Å, none at 4.99 Å and none at 17.66 Å", "energy_meV_per_magnetic_atom": 0.0}, {"order": "spins opposed in all of the Cr–Cr pairs at 3.53 Å, none at 4.99 Å and all at 17.66 Å", "energy_meV_per_magnetic_atom": 0.1}]}, "structure": {"cell": {"a": 3.527, "c": 17.667}, "sites": [["Cr", "1a", 0, 0, 0], ["Ni", "1c", 0.5, 0.5, 0], ["Ni", "2e", 0, 0.5, 0.5], ["Ni", "2h", 0.5, 0.5, 0.1993], ["Ni", "2h", 0.5, 0.5, 0.3998], ["Ni", "4i", 0, 0.5, 0.0988], ["Ni", "4i", 0, 0.5, 0.2995], ["Zn", "2g", 0, 0, 0.2002], ["Zn", "2g", 0, 0, 0.3999]], "relaxed_in": "r²SCAN", "starting_structure": "a calculated one from the Alexandria database"}, "ground_state": {"method": "r²SCAN", "program": "dft", "energy_above_hull_meV_per_atom": 13}, "notes_on_the_results": {"notes": ["By their coarse meshes of k-points, the list's energies can be several meV off.", "The polarisation is averaged over about 0.1 eV, and is negative since it favours the minority spin.", "Spins are parallel out to 3.54 Å, and opposed in all of the Cr–Ni3 pairs at 4.32 Å and in none of the Ni2–Ni4 pairs at 4.32 Å. That leaves out the Ni atoms with smaller moments.", "This is the lowest state found from 13 collinear starts. The list's distances and energies, per magnetic atom, are from rougher runs with fewer k-points, on the structure relaxed from parallel spins. With the two compared states relaxed and with the full k-points, the best other state whose large spins aren't parallel lies 6.3 meV per magnetic atom higher. The list leaves out further states, from +0.5 up. The atoms that count as magnetic here are all of the Cr and 2/3 of the Ni."]}}